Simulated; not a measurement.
{"formula": "LaAu11Ga", "space_group": "C2/m", "property": "relaxed structure and formation energy", "method": {"name": "r²SCAN", "program": "dft", "known_error": "On alloys and other crystals with few anions or none in our tests, it missed measured formation enthalpies by 0.05 eV per atom and volumes by 1.5% on average. Its competing phases and elements may have used any of our builds. Put on one zero, their energies agreed within 0.13 meV per atom in nine of ten, but about one magnetic run in fifty ended in another state."}, "notes": ["A learned potential took the relaxation's first steps, and DFT finished it. No distortion of lower symmetry was looked for, except any that an order of spins or orbitals brings, so the crystal may be unstable against one.", "The values with spin–orbit coupling rest on a further run, with no atom moved. All the others leave it out.", "The hull is built from a list of measured and predicted phases of these elements, in the same method. Most of those were relaxed by a learned potential and then loosely by DFT, which in a few left the potential's cell as it was.", "In our tests the cohesive energies of 22 transition metals missed by 0.4 eV per atom on average, and a compound carries its elements' errors in proportion.", "The states at the Fermi level are averaged over about 0.1 eV.", "A label such as Au1 counts that element's sites, in the structure's order.", "The formation energy is relative to double hcp La, fcc Au and α-Ga.", "Our list of phases has no other structure of this formula, so none was compared."], "structure": {"cell": {"a": 5.498, "b": 13.278, "c": 7.112, "beta": 106.89}, "sites": [["La", "2a", 0, 0, 0], ["Au", "2c", 0, 0, 0.5], ["Au", "4e", 0.25, 0.25, 0], ["Au", "8j", 0.0708, 0.3947, 0.2197], ["Au", "8j", 0.1359, 0.1776, 0.348], ["Ga", "2d", 0, 0.5, 0.5]], "relaxed_in": "r²SCAN", "before_relaxation": {"source": "a calculated one from the Alexandria database", "space_group": "C2/m", "cell": {"a": 5.536, "b": 13.435, "c": 7.207, "beta": 107.68}, "sites": [["La", "2a", 0, 0, 0], ["Au", "2c", 0, 0, 0.5], ["Au", "4e", 0.25, 0.25, 0], ["Au", "8j", 0.0757, 0.3946, 0.2195], ["Au", "8j", 0.1418, 0.1764, 0.3481], ["Ga", "2d", 0, 0.5, 0.5]]}}, "values": {"formation_energy_eV_per_atom": -0.277, "energy_above_hull_meV_per_atom": 20, "cohesive_energy_eV_per_atom": 3.69, "band_gap_eV": 0.0, "states_at_fermi_level_per_eV_per_atom": 0.29, "unenhanced_sommerfeld_coefficient_mJ_per_K2_per_mol_of_atoms": 0.69, "density_g_per_cm3": 15.88, "volume_Å3_per_atom": 19.11, "magnetic_order": "none", "formation_energy_with_spin_orbit_eV_per_atom": -0.281, "band_gap_with_spin_orbit_eV": 0.0, "states_at_fermi_level_with_spin_orbit_per_eV_per_atom": 0.3, "dimensions_of_bonding": 3, "is_polar": false, "nearest_neighbours_Å": {"Au–Ga": 2.56, "Au–Au": 2.75, "La–Au": 3.34}, "neighbours": {"La": "18 Au at 3.34 to 3.59 Å", "Au1": "2 Ga at 2.75 Å, 8 Au (4 at 2.79 and 4 at 2.96 Å) and 2 La at 3.56 Å [icosahedron]", "Au2": "10 Au at 2.75 to 2.92 Å and 2 La at 3.59 Å [icosahedron]", "Au3": "1 Ga at 2.56 Å, 9 Au at 2.76 to 3.18 Å and 2 La at 3.38 and 3.48 Å [distorted icosahedron]", "Au4": "11 Au at 2.79 to 3.35 Å, 1 Ga at 3.08 Å and 1 La at 3.34 Å", "Ga": "10 Au (4 at 2.56, 2 at 2.75 and 4 at 3.08 Å)"}, "shortest_distances_of_other_pairs_Å": {"La–Ga": 3.81}, "lowest_mixture_of_other_formulas": [{"formula": "LaAu6", "space_group": "C2/c", "share_of_atoms": 0.538, "formation_energy_eV_per_atom": -0.484, "structure_is_by_analogy": true}, {"formula": "Au", "share_of_atoms": 0.269}, {"formula": "Au3Ga2", "space_group": "Pnma", "share_of_atoms": 0.192, "formation_energy_eV_per_atom": -0.187, "structure_is_from": "Alexandria"}], "energy_above_that_mixture_meV_per_atom": 20}, "notes_on_the_results": {"notes": ["The relaxed crystal is itself among the listed phases, one from Alexandria.", "No lower state came from starting with parallel spins."]}, "run_times": {"relaxation_and_ground_state": ["The learned potential PET-MAD, first guess at the structure, which DFT may not use (13 atoms): 12 s on 4 vCPUs (AMD EPYC).", "r²SCAN single point, 2 runs (13 atoms): 17 s (45 k-points, spin-polarised) and 21 s (160 k-points, light settings) on 4 vCPUs (AMD EPYC).", "r²SCAN single point, 3 runs (13 atoms): from 11 s (160 k-points, spin-polarised, light settings) to 19 s (420 k-points) on 16 vCPUs (AMD EPYC), summing to 42 s.", "r²SCAN relaxation (13 atoms, 160 k-points, 5 steps): 18 s on 16 vCPUs (AMD EPYC).", "r²SCAN single point with band energies (13 atoms, 192 k-points, bands at 294 k-points): 21 s on 16 vCPUs (AMD EPYC).", "r²SCAN single point with density of states (13 atoms, 80 k-points, 640-point k-mesh for the density of states): 20 s on 16 vCPUs (AMD EPYC).", "r²SCAN+SOC single point with density of states (13 atoms, 80 k-points, 640-point k-mesh for the density of states): 86 s on 16 vCPUs (AMD EPYC).", "Together these used 53 vCPU-minutes."]}}